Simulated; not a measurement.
{"material": "Pm-3m YMg(110) on Im-3m W(110)", "family": "joints between two conductors", "design": {"substrate": "W", "film": "YMg", "fit": 1}, "method": "One abrupt interface between two stoichiometric slabs in vacuum, at 0 K, with the film strained to the substrate. Indices are on the axes of each space group's standard setting. Each crystal was relaxed beforehand in r²SCAN+rVV10 in VASP. The learned potential PET-MAD ranked its faces and endings, and with D3 chose the arrangement, and but for magnetic metals and some other magnets set the film's thinning and inner displacements and each slab's far face, which DFT holds as they are. r²SCAN+rVV10 in our DFT code (PAW, 480 eV, dipole correction) relaxed up to 6 Å on each side of the interface, and the same atoms of each slab alone, for up to three pairs of endings. The values are those of the pair with the highest work of separation less the cost of its two cuts, which is the potential's less what the bare slabs gain in DFT.", "check_against_measurements": {"summary": "The works were compared with published values for 30 pairs. The 6 pairs of solid elements, whose values rest on estimated surface energies, were 0.27 J/m² off (root mean square), but the 24 of a metal on a carbide, nitride or boride, mostly measured as liquid drops and then raised by 28% (the median by which the solid metals' calculated surface energies exceed their liquids' measured surface tensions), were 1.3 J/m² too high on average, and their differences hardly beat predicting none (1.15 against 1.26 J/m²). The work functions of 41 faces, nearly all of elements, were 0.31 eV off, and 0.11 eV too low on average. Works between other compounds, and the distance, are unchecked. About a fifth of the library was added after this comparison: most of its magnets, ordered alloys and semimetals, every crystal of over 24 atoms, and those with Pr, Nd or a noble gas.", "properties": {"work of separation": {"bar": "missed, with an error in a change of 1.18 J/m², against a bar of 0.45 and 1.44 for predicting no change", "least_change_taken_as_resolved": "1.45 J/m²"}, "contact potential": {"bar": "missed, with an error in a change of 0.41 eV, against a bar of 0.30 and 0.82 for predicting no change", "least_change_taken_as_resolved": "0.45 eV"}}}, "warnings": ["Nothing tests how far the two crystals would react in time, or whether this interface could be grown. Other faces, endings or oxygen contents can give very different values."], "substrate": {"formula": "W", "space_group": "Im-3m", "lattice_lengths_A": [3.159, 3.159, 3.159], "face": "(110)", "cells_in_the_ending": 1, "outer_planes_before_relaxing": "W, W at 2.2 Å", "bare_work_function_eV": 4.99}, "film": {"formula": "YMg", "space_group": "Pm-3m", "lattice_lengths_A": [3.802, 3.802, 3.802], "face": "(110)", "cells_in_the_ending": 1, "outer_planes_before_relaxing": "YMg, YMg at 2.7 Å", "on_the_relaxed_bare_face": "each element's outermost atom lies at a depth of 0.0 Å for Mg and 0.2 Å for Y", "note": "The lattice lengths are the unstrained crystal's, and the bare levels the strained film's.", "bare_work_function_eV": 3.68}, "fit": "2 cells of YMg(110) on 6 of W(110), with [1-10] along [1-1-1], in 42.3 Å² and 56 atoms; the film is strained by +1.7% and +1.7% in the plane and −0.6% along its normal", "values": {"work_of_separation_J_per_m2": 3.18, "shortest_distance_across_A": 2.78, "contact_potential_eV": -1.31}, "standard_errors": {}, "definitions": {"work_of_separation_J_per_m2": "The energy to part the interface into two relaxed slabs, with the film still strained.", "shortest_distance_across_A": "The shortest distance between an atom of the substrate and one of the film.", "contact_potential_eV": "The film's work function less the substrate's, on the bare faces that join."}, "search": ["the learned potential PET-MAD, with D3's dispersion, relaxed 32 placings, and has a work of separation of 3.36 J/m² for this one", "YMg ends, before relaxing and in one cell of its face, in YMg, YMg at 2.7 Å"], "other_endings": [], "bonding": "shortest distance across 2.78 Å (Y–W, the film's atom first); contacts within 1.17 times their covalent radii and 0.7 Å of both atoms' shortest: Y–W 11.8 per nm² at 2.78–3.38 Å, Mg–W 14.2 per nm² at 2.87–3.29 Å", "structure": {"cell_A": [[-5.471, 0.0, 0.0], [0.0, -7.738, 0.0], [0.0, 0.0, 38.4]], "symbols": "W W W W W W W W W W W W W W W W W W W W W W W W W W W W W W W W W W W W Y Mg Y Mg Y Mg Y Mg Y Mg Y Mg Y Mg Y Mg Y Mg Y Mg", "substrate_atoms": 36, "positions_from_the_learned_potential_A": [[-2.73, -3.87, 7.03], [-3.65, -5.16, 9.18], [-2.74, -3.87, 11.41], [-3.65, -5.16, 13.64], [-2.74, -3.87, 15.87], [-3.67, -5.18, 18.11], [-3.65, -1.29, 7.03], [-4.56, -2.58, 9.18], [-3.65, -1.29, 11.41], [-4.56, -2.58, 13.64], [-3.66, -1.29, 15.86], [-4.52, -2.61, 18.12], [-5.47, -3.87, 7.03], [-0.91, -5.16, 9.18], [-5.47, -3.87, 11.41], [-0.91, -5.16, 13.64], [-5.47, -3.87, 15.87], [-0.96, -5.15, 18.11], [-0.91, -1.29, 7.03], [-1.82, -2.58, 9.18], [-0.91, -1.29, 11.41], [-1.82, -2.58, 13.64], [-0.89, -1.3, 15.88], [-1.78, -2.53, 18.09], [-1.82, -6.45, 7.03], [-2.73, -7.74, 9.18], [-1.82, -6.45, 11.41], [-2.74, -7.74, 13.64], [-1.82, -6.44, 15.86], [-2.75, -0.01, 17.95], [-4.56, -6.45, 7.03], [-5.47, -7.74, 9.18], [-4.56, -6.45, 11.41], [-5.47, -7.74, 13.64], [-4.58, -6.43, 15.88], [-0.0, -7.71, 18.18], [-2.62, -7.62, 31.22], [-5.35, -1.81, 31.37], [-5.35, -7.62, 28.73], [-2.61, -1.81, 28.66], [-2.62, -7.62, 26.04], [-5.35, -1.81, 26.04], [-5.36, -7.62, 23.42], [-2.61, -1.81, 23.38], [-2.59, -7.57, 20.68], [-5.44, -1.7, 20.66], [-2.62, -3.75, 31.22], [-5.35, -5.68, 31.37], [-5.35, -3.75, 28.73], [-2.61, -5.68, 28.66], [-2.62, -3.75, 26.04], [-5.35, -5.68, 26.04], [-5.36, -3.75, 23.39], [-2.63, -5.69, 23.39], [-2.62, -3.78, 20.66], [-5.26, -5.8, 20.63]], "relaxed_positions_A": [[-2.73, -3.87, 7.03], [-3.65, -5.16, 9.18], [-2.74, -3.87, 11.41], [-3.65, -5.16, 13.64], [-2.74, -3.87, 15.87], [-3.67, -5.19, 18.11], [-3.65, -1.29, 7.03], [-4.56, -2.58, 9.18], [-3.65, -1.29, 11.41], [-4.56, -2.58, 13.64], [-3.66, -1.29, 15.87], [-4.52, -2.6, 18.1], [-5.47, -3.87, 7.03], [-0.91, -5.16, 9.18], [-5.47, -3.87, 11.41], [-0.91, -5.16, 13.64], [-5.47, -3.87, 15.88], [-0.96, -5.16, 18.09], [-0.91, -1.29, 7.03], [-1.82, -2.58, 9.18], [-0.91, -1.29, 11.41], [-1.83, -2.58, 13.64], [-0.91, -1.3, 15.88], [-1.78, -2.54, 18.08], [-1.82, -6.45, 7.03], [-2.73, -7.74, 9.18], [-1.82, -6.45, 11.41], [-2.74, -7.74, 13.64], [-1.82, -6.44, 15.87], [-2.76, -0.02, 17.97], [-4.56, -6.45, 7.03], [-5.47, -7.74, 9.18], [-4.56, -6.45, 11.41], [-5.47, -7.74, 13.64], [-4.57, -6.44, 15.88], [-0.01, -7.73, 18.17], [-2.6, -7.6, 31.24], [-5.34, -1.8, 31.39], [-5.34, -7.6, 28.75], [-2.6, -1.8, 28.68], [-2.6, -7.6, 26.07], [-5.34, -1.8, 26.07], [-5.35, -7.6, 23.4], [-2.6, -1.83, 23.37], [-2.56, -7.54, 20.74], [-5.41, -1.68, 20.67], [-2.6, -3.74, 31.24], [-5.34, -5.67, 31.39], [-5.34, -3.74, 28.75], [-2.6, -5.67, 28.68], [-2.6, -3.74, 26.07], [-5.34, -5.67, 26.07], [-5.34, -3.74, 23.4], [-2.61, -5.64, 23.4], [-2.62, -3.77, 20.64], [-5.25, -5.81, 20.63]], "largest_force_eV_per_A": 0.025}, "run_times": ["structure search with the learned potential PET-MAD and D3 (56 atoms): 57 s on 16 vCPUs (Intel Xeon).", "r²SCAN+rVV10 relaxation of a slab in our DFT code, 3 runs (20 to 56 atoms): 30 to 94 s each on 16 vCPUs (AMD EPYC).", "r²SCAN+rVV10 single point of a slab in our DFT code, 3 runs (20 to 56 atoms): 22 to 71 s each on 16 vCPUs (AMD EPYC, Intel Xeon)."]}